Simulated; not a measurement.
{"formula": "YZrCu4Si4", "space_group": "P4/mmm", "property": "orbital make-up of the electronic states", "method": {"name": "r²SCAN, with Löwdin's projections of the states", "program": "our DFT code", "known_error": "In our tests on 61 crystals, our DFT code and VASP agreed within 0.05 eV on a centre and 1 point on a share nine times in ten, but another choice of orbitals often changes a share by 10 to 60% of itself, and typically moves a centre by 0.1 eV, or by 0.3 for an early metal's d and 0.7 for a metal's p."}, "notes": ["Our DFT code projects the states on free atoms' orbitals, made orthogonal by Löwdin's method, and our own script averages over energy, so counts and shares are approximate.", "A shell's centre is the mean energy of the middle 80% of its filled states, over all its element's atoms, and its marks are the means around their 10% and 90% points. Its count includes its share of the bonds, so a formally empty shell has one too.", "Energies are from the Fermi level, and states are counted down to −12 eV, or −17 for Y 4d, Zr 4d and Si 3p. A shell may have gaps between its marks, so its centre is a mean and needn't be a level. Weight in a distant band can pull a mark far out, and the centre too.", "Densities of states are of both spins, and are converged to about 5%, except beside narrow peaks and in dips. Those at the Fermi level are averaged over about 0.1 eV, so beside a steep edge they take in its tail.", "The rest of the states lies in shells that aren't named, such as most elements' outer s, or in no orbital, as between the atoms. Most metals' empty p shells aren't projected on, so their neighbours' counts and shares take in part of that weight.", "The d shell of Y is wide enough to take in part of the neighbours' states, so its weight in the filled states and at the Fermi level can be too high."], "structure": {"cell": {"a": 3.866, "c": 9.962}, "sites": [["Y", "1a", 0, 0, 0], ["Zr", "1d", 0.5, 0.5, 0.5], ["Cu", "4i", 0, 0.5, 0.2536], ["Si", "2g", 0, 0, 0.3851], ["Si", "2h", 0.5, 0.5, 0.1179]], "relaxed_in": "r²SCAN", "starting_structure": "a calculated one, made by putting other elements into a structure from the Materials Project or the Crystallography Open Database and relaxing it with the learned potential PET-OMat"}, "values": {"filled_shells": {"Y 4d": {"electrons_per_atom": 2.4, "centre_eV": -3.15, "lower_mark_eV": -8.7, "upper_mark_eV": -0.6}, "Zr 4d": {"electrons_per_atom": 3.2, "centre_eV": -2.8, "lower_mark_eV": -7.3, "upper_mark_eV": -0.6}, "Cu 3d": {"electrons_per_atom": 9.7, "centre_eV": -4.27, "lower_mark_eV": -5.4, "upper_mark_eV": -2.9}, "Si 3p": {"electrons_per_atom": 3.3, "centre_eV": -4.18, "lower_mark_eV": -7.5, "upper_mark_eV": -1.4}}, "states_at_the_fermi_level_per_eV_per_atom": 0.22, "mean_states_per_eV_per_atom_in_ranges_from_the_fermi_level": {"−1.5 to 0 eV": 0.27, "−0.3 to 0 eV": 0.21, "0 to 0.3 eV": 0.21, "0 to 1.5 eV": 0.31}, "shares_at_the_fermi_level_percent": {"Zr 4d": 32, "Si 3p": 24, "Y 4d": 21, "Cu 3d": 11, "the rest": 13}, "states_at_the_fermi_level_per_eV_per_atom_of_its_element": {"Y 4d": 0.46, "Zr 4d": 0.71, "Cu 3d": 0.06, "Si 3p": 0.14}}, "ground_state": {"method": "r²SCAN", "program": "our DFT code", "energy_above_hull_meV_per_atom": 12, "magnetic_order": "none"}, "notes_on_the_results": {"notes": ["Within 1.5 eV of the Fermi level the density of states, per eV and atom and averaged over about 0.1 eV, is highest (0.51) at the upper end of that range. Within 1.5 eV of the Fermi level it is lowest (0.14) at +0.40 eV."]}, "run_times": {"this_property": ["Our DFT code, r²SCAN single point with density of states (10 atoms, 324 k-points, 2,023-point k-mesh for the density of states): 16 s on 16 vCPUs (AMD EPYC)."]}}